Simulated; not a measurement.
{"formula": "CdHfBr6", "space_group": "P-31c", "property": "band gap", "method": {"name": "HSE06, without phonons or spin–orbit coupling, but for the values that name the coupling", "program": "dft"}, "notes": ["HSE06's band edges were sought on its k-mesh, at points where the ground state's bands lie at or near their edges, and where its own levels pointed to a narrower gap. So a place that symmetry doesn't fix is usually taken from those bands, and is only rough.", "The change that spin–orbit coupling makes to the gap is from HSE06 made self-consistent with it.", "Coordinates of k are in the reciprocal axes of the conventional cell."], "structure": {"cell": {"a": 6.757, "c": 12.451}, "sites": [["Cd", "2a", 0, 0, 0.25], ["Hf", "2c", "1/3", "2/3", 0.25], ["Br", "12i", 0.0222, 0.3509, 0.1264]], "relaxed_in": "r²SCAN+rVV10", "starting_structure": "a calculated one, made by putting other elements into a structure from the Materials Project or the Crystallography Open Database and relaxing it with the learned potential PET-OMat"}, "values": {"band_gap_eV": 4.01, "gap_type": "indirect, but nearly direct", "valence_top_at": "near k = (0.67, −0.33, 0.17)", "conduction_bottom_at": "Γ", "least_direct_gap_eV": 4.02, "least_direct_gap_at": "Γ", "band_gap_with_spin_orbit_eV": 3.86, "gap_type_with_spin_orbit": "direct, or nearly so", "least_direct_gap_with_spin_orbit_eV": 3.86}, "ground_state": {"method": "r²SCAN+rVV10", "program": "dft", "energy_above_hull_meV_per_atom": 0, "band_gap_eV": 3.29, "band_gap_with_spin_orbit_eV": 3.16, "magnetic_order": "none"}, "notes_on_the_results": {"on_the_method": {"known_error": "In our tests on ten ionic halides to which it gave 4 to 6 eV, HSE06 was 1.1 to 2.6 eV narrower than the measured band gap."}}, "run_times": {"this_property": ["HSE06 single point with band energies, 2 runs (16 atoms, 12 k-points): 22 s (bands at 6 k-points) and 24 s (bands at 1 k-point) on 16 vCPUs.", "HSE06+SOC single point with band energies (16 atoms, 12 k-points, bands at 1 k-point): 74 s on 32 vCPUs (Intel Xeon).", "Together these used 52 vCPU-minutes."]}}